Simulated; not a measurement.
{"series": "added N (1 for each (1×1) cell), on bare fcc (110) faces of the class: metal", "what_changes": "the material, and with it the slab's cell and thickness", "about": "These values are gathered from the members' own records, and the series may have further members that aren't given here. A pair of members is compared in the methods that have both. The methods disagree on it if two put it in opposite orders, each by more than any stated margin, and it's otherwise too close to tell if one is within that margin. Signs are counted likewise. A percentage is null where the mean size is within the margin. Agreement between methods doesn't show that they're right.", "quantities": [{"quantity": "the mean energy of 1/2 N₂(g) → N(surface), in eV", "methods_and_checks": ["r²SCAN+rVV10, on the lowest structures that a search on learned potentials and DFT's relaxations found. A mean or a change counts from the starting surface. RPBE and rev-vdW-DF2 are single points on the r²SCAN+rVV10 structures and lattice, and of those only rev-vdW-DF2 has dispersion. The cell keeps the untreated lattice, so a modified layer can be strained. Energies have no zero-point, thermal or spin–orbit terms, and none is a barrier. Against measurements, r²SCAN+rVV10 overbound atoms on metals by a mean 12% of their bonds (28% for halogens), where RPBE erred by 5%, and its shifts of levels were off by 38%. Both missed our marks."], "members": [{"member": "bare Al(110), at 8.9 per nm²", "note": "Back bonds broken in the cell: 31. Added atoms that lie beneath a neighbour: 3. Atoms other than H, N, O, S and halogens that lie over 1.2 Å from the starting places that they best match: 7 Al (up to 2.7 Å; 2 lifted by over 1.5 Å, and at most 2.3). New bonds among the surface's own atoms: 2 Al–Al.", "r²SCAN+rVV10": -2.0, "RPBE": -1.37, "rev-vdW-DF2": -1.93}, {"member": "bare Cu(110), at 11.2 per nm²", "note": "Back bonds broken in the cell: 20. Added atoms that lie beneath a neighbour: 4. Atoms other than H, N, O, S and halogens that lie over 1.2 Å from the starting places that they best match: 6 Cu (up to 2.3 Å; 2 lifted by over 1.5 Å, and at most 1.7). New bonds among the surface's own atoms: 6 Cu–Cu.", "r²SCAN+rVV10": 0.51, "RPBE": 1.27, "rev-vdW-DF2": 0.73}], "agreement": {"margin": 0.03, "all methods": {"on_each_member's_sign": {"agree": 2, "disagree": 0}, "on_each_pair's_order": {"agree": 1, "disagree": 0}}, "RPBE against r²SCAN+rVV10": {"on_each_member's_sign": {"agree": 2, "disagree": 0}, "on_each_pair's_order": {"agree": 1, "disagree": 0}, "mean_difference": 0.695, "mean_absolute_difference_as_percent_of_the_mean_size": 55.4, "mean_absolute_difference_in_changes_between_members_as_percent_of_their_mean_size": 5.2}, "rev-vdW-DF2 against r²SCAN+rVV10": {"on_each_member's_sign": {"agree": 2, "disagree": 0}, "on_each_pair's_order": {"agree": 1, "disagree": 0}, "mean_difference": 0.145, "mean_absolute_difference_as_percent_of_the_mean_size": 11.6, "mean_absolute_difference_in_changes_between_members_as_percent_of_their_mean_size": 6.0}}}, {"quantity": "the change of the work function, in eV", "methods_and_checks": ["r²SCAN+rVV10, on the lowest structures that a search on learned potentials and DFT's relaxations found. A mean or a change counts from the starting surface. RPBE and rev-vdW-DF2 are single points on the r²SCAN+rVV10 structures and lattice, and of those only rev-vdW-DF2 has dispersion. The cell keeps the untreated lattice, so a modified layer can be strained. Energies have no zero-point, thermal or spin–orbit terms, and none is a barrier. Against measurements, r²SCAN+rVV10 overbound atoms on metals by a mean 12% of their bonds (28% for halogens), where RPBE erred by 5%, and its shifts of levels were off by 38%. Both missed our marks. A rebuilt layer's shift of levels depends on the structure that its search ended in, which all the methods share. In 76 such layers a second search moved it by a mean 22% (0.24 eV) in r²SCAN+rVV10, and by up to 2 eV, with a change of sign. It moved 78 plain overlayers' shifts by a mean 4%, and seven of those by 0.05 to 0.5 eV."], "members": [{"member": "bare Al(110), at 8.9 per nm²", "r²SCAN+rVV10": -0.78, "RPBE": -0.77, "rev-vdW-DF2": -0.68}, {"member": "bare Cu(110), at 11.2 per nm²", "r²SCAN+rVV10": 0.31, "RPBE": 0.24, "rev-vdW-DF2": 0.27}], "agreement": {"margin": 0.03, "all methods": {"on_each_member's_sign": {"agree": 2, "disagree": 0}, "on_each_pair's_order": {"agree": 1, "disagree": 0}}, "RPBE against r²SCAN+rVV10": {"on_each_member's_sign": {"agree": 2, "disagree": 0}, "on_each_pair's_order": {"agree": 1, "disagree": 0}, "mean_difference": -0.03, "mean_absolute_difference_as_percent_of_the_mean_size": 7.3, "mean_absolute_difference_in_changes_between_members_as_percent_of_their_mean_size": 7.3}, "rev-vdW-DF2 against r²SCAN+rVV10": {"on_each_member's_sign": {"agree": 2, "disagree": 0}, "on_each_pair's_order": {"agree": 1, "disagree": 0}, "mean_difference": 0.03, "mean_absolute_difference_as_percent_of_the_mean_size": 12.8, "mean_absolute_difference_in_changes_between_members_as_percent_of_their_mean_size": 12.8}}}]}